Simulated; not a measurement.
{"fragment": "HCl", "formula": "HCl", "covered_by": "Cl*, 8 in the cell, or 5.5 a nm²", "face": "θ-CuAl₂(001)", "about": "Part of a network of reactions for the thermal atomic layer deposition of CuAl2 on itself. The slab was cut from the crystal at rev-vdW-DF2's lattice (a = 6.044, c = 4.870 Å), and is 7.1 Å thick, with its lowest 55% of atoms held and Al outermost. In rev-vdW-DF2 it had the lowest surface energy of 29 endings of 9 low-index faces that aren't polar, each in its smallest cell, at chemical potentials midway between those of the film's equilibria with its two neighbouring solids. In rev-vdW-DF2's tests of this slab with Cl, CO and an adatom, a finer k-mesh than the energies' moved an energy of adsorption by up to 0.07 eV (5.8%), a wider cell (where the site was the same) by 0.02 eV (1.8%), and more held layers by 0.10 eV (8.0%), where the percentages are of those energies' mean size. The film is taken to be this form of the crystal, though it may grow in another, or be amorphous.", "method": "Plane-wave PAW DFT in our DFT code. rev-vdW-DF2 made the structures and vibrations, from starts that learned potentials proposed, and r²SCAN+rVV10, optB88-vdW and RPBE are single points on those structures. optB88-vdW is close kin to rev-vdW-DF2, so their agreement shows little. RPBE has no dispersion, so it binds large fragments too weakly, to the slab and to each other. A star marks what is adsorbed. Energies are electronic, with no zero-point energy unless they say so. PET-MAD ran with D3 dispersion. The slab is Al64Cu24, with its lowest 48 atoms held, in a cell of 1.46 nm² by 25 Å, with a dipole correction. Its k-mesh is 3×3 for structures and 3×3 for energies, which are extrapolated from a Gaussian smearing of 0.2 eV. Each energy had a search for lower electronic states. rev-vdW-DF2's also tested for a magnet, and the other methods have spin only where it found one. In a bond or a structure the slab's atoms are marked (s) and the layer's (l), and z is from the slab's highest atom under the layer alone. Atoms count as bonded within 1.22 times the sum of their covalent radii plus 0.1 Å, and hollows of different stacking aren't told apart. Wavenumbers are with the slab held still, so by the reduced mass the stretch of a bond to one of its atoms is too low, by up to about half where that atom is much the lighter. The layer is held still too, so the stretch of a heavy atom's bond to one of its light atoms can be several times too low. The layer's copies are spectators, and whatever the equation names is added to them. Every structure has that same count, which stay whole on the slab but are arranged anew, and its energy is taken against the layer alone, as its own search arranged it, which needn't be the lowest way. What is added can squeeze the spectators into the rest of a small cell, which can cost more than on a wide face at this coverage. Only a metal atom that is added, bare or in a complex, may bond to spectators, and not if one of its ligands is their like. Any other bond to one counts as another species, and so as another step. Whether such a layer would form, or last at a process's temperature, isn't tested here.", "the_layer_alone_in_rev-vdW-DF2": {"copies_by_their_bonds": {"Cl to 2 Al": 4, "Cl to 1 Al": 4}}, "known_errors": ["Against 9 binding energies of H, O and small molecules on Ru, Rh and Ir, derived from measurements, the mean absolute error was 0.33 eV (29% of the mean size) in rev-vdW-DF2, 0.49 (43%) in r²SCAN+rVV10, 0.33 (29%) in optB88-vdW and 0.29 (25%) in RPBE. In rev-vdW-DF2, all of them were too strong. RPBE's error is mostly that of NH₃ and two alkanes, which it binds too weakly or not at all. In rev-vdW-DF2, 7 differences between them of over 0.2 eV (0.61 on average) were 25% off, and 100% had the right sign. So rev-vdW-DF2 missed our pass mark (0.2 eV and 25%, with differences under 50% off and 85% right in sign). Trends between faces are barely tested. No measured case had a halogen, a precursor or a large ligand, or was on Mo or a compound.", "That check is of clean faces. Among spectators only two values were checked, water's binding among O on Ru and CO's barrier to burning among O on Rh (with 0.44 of a layer, against the measured 0.5), and the mean absolute error was 0.18 eV (20% of the mean size) in rev-vdW-DF2, 0.33 (37%) in r²SCAN+rVV10, 0.18 (21%) in optB88-vdW and 0.27 (30%) in RPBE. These are too few for a pass.", "A lower arrangement may exist. A fragment that is no step's reactant has seldom had such a start.", "Of 161 random states and tops on covered faces, a search twice as long from another seed found one lower by over 0.1 eV for 29 (18%), by 1.12 eV at most, and only a higher one for 25. It found one for 1 of the 2 that had none.", "In 14 random cases with no spin in the narrower cells, VASP's r²SCAN+rVV10 gave the saddles' heights over their two ends within 0.008 eV of this program's on average (1.0% of their mean size), and 0.04 eV at worst."], "search": "The learned potential PET-MAD relaxed 64 starts, and then 32 changes to the lowest. Some were set aside, as it bonded to a spectator (9 starts); it broke up (3 starts). Another learned potential relaxed the lowest again. DFT relaxed 5 of the proposed structures.", "reaction": "HCl(g) → HCl*", "its_energy_eV": {"covered": {"rev-vdW-DF2": -0.36, "r²SCAN+rVV10": -0.39, "optB88-vdW": -0.4, "RPBE": 0.04, "range": "0.44 eV, 148% of their mean size (0.04 eV without RPBE)", "signs": "differ, but only by RPBE's"}}, "in_rev-vdW-DF2": {"bonded": "it lies clear of the slab", "bonds_to_the_slab_Å": "none, and the nearest contact is 3.28 Å", "own_bonds_Å": {"Cl1–H2": 1.32}, "bader_charge_e": -0.03, "bader_charges_e": {"Cl1": -0.36, "H2": 0.32}, "work_function_eV": {"the_layer_alone": 5.16, "with_it": 5.21}, "wavenumbers_cm-1": "46 65 85 364 467 2492", "to_the_nearest_spectators_Å": ["H2–Cl(l) 2.22", "Cl1–Cl(l) 3.54", "Cl1–Cl(l) 3.66"], "structure_Å": "Cl1 0.00 0.00 2.89; H2 1.20 0.54 2.78; Cl(l) 2.98 1.69 2.10; Cl(l) -1.20 2.93 1.31; Cl(l) -1.34 -3.02 1.32"}, "notes": ["So that value says nothing of the layer's effect, and isn't given."], "notes_on_the_results": {"doubts": ["In rev-vdW-DF2 1 of 5 starts of HCl* didn't stay as they were. The lowest of those bonded to a spectator, or changed or pushed off one, 0.03 eV above the given state."]}, "run_times": ["a search for a fragment's layers with the learned potential PET-MAD (108 atoms): 1,717 s on 16 vCPUs (AMD EPYC).", "anneals by molecular dynamics, and relaxations with a learned potential, and not DFT (96 atoms): 93 s on one shared H100.", "relaxations with a learned potential, and not DFT, 2 runs (96 to 98 atoms): 1 s each on one shared H100.", "rev-vdW-DF2 relaxation of a slab in our DFT code, 9 runs (96 to 98 atoms): 121 to 322 s each on 16 vCPUs (AMD EPYC).", "rev-vdW-DF2 single point on a slab in our DFT code, with a search for lower electronic states, 5 runs (96 to 98 atoms): 125 to 860 s each on 16 vCPUs (AMD EPYC, Intel Xeon).", "a search for a fragment's poses with the learned potential PET-MAD (90 atoms): 211 s on 16 vCPUs (AMD EPYC).", "a search for a fragment's poses among spectators with the learned potential PET-MAD (98 atoms): 250 s on 16 vCPUs (Intel Xeon).", "r²SCAN+rVV10 single point on a slab in our DFT code, with a search for lower electronic states, 2 runs (96 to 98 atoms): 144 to 427 s each on 16 vCPUs (AMD EPYC, Intel Xeon).", "optB88-vdW single point on a slab in our DFT code, with a search for lower electronic states, 2 runs (96 to 98 atoms): 58 to 152 s each on 16 vCPUs (AMD EPYC, Intel Xeon).", "RPBE single point on a slab in our DFT code, with a search for lower electronic states, 2 runs (96 to 98 atoms): 29 to 36 s each on 16 vCPUs (AMD EPYC).", "rev-vdW-DF2 force constants of an adsorbate by finite differences in our DFT code (98 atoms): 426 s on 16 vCPUs (AMD EPYC)."]}